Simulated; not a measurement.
{"property": "migration barrier, by several methods", "host": "AlN", "host_structure": "wurtzite", "defect": "interstitial Ga", "charge": 3, "unpaired_electrons": 0, "definition": "The highest point of the lowest path that was found on which the guest can travel without end in at least one direction, counted from the defect's lowest form (a form is a relaxed local minimum), at a fixed charge and spin. As for diffusion in equilibrium, the path needn't pass through that form, though a guest that starts there has to get out of it first. The guest may take a host atom's site while that atom stays beside it (within 3.3 Å for the lowest form, unless the path has a lower one, and about 4.7 Å on the way, or 0.3 Å more in the larger cell). It leaves out the energy to form the defect, and any trapping at others. That path is r²SCAN's, for travel within the (0 0 1) plane. A rough first look in r²SCAN tried the charges +3 and +1. This one was taken as the lowest of those over part of the gap. It needn't be the stable one at a given Fermi level.", "in_every_method": "The structures are r²SCAN's, in fixed supercells on the host's r²SCAN lattice, and the other methods' values are at those. A method shares the doubts of those that it builds on. There is no zero-point, thermal or spin–orbit term, and the two functionals have no added dispersion term. The values are for supercells with no spin polarisation, and a state with opposite moments on two parts of the defect can be lower. A charged cell has a uniform background, and no correction, which would nearly cancel in a barrier.", "check_against_measurements": "Only the two functionals were set against measurements of anything like this defect. The search can miss a lower form or path, which no later method would mend, and a measured barrier can include trapping or be along a harder direction.", "methods": [{"method": "r²SCAN", "program": "dft", "how": "Plane-wave PAW DFT, on the host's r²SCAN lattice, with the supercell fixed and all atoms free. Forms were relaxed from many starts and joined by climbing-image elastic bands, in r²SCAN at 420 eV, in 96 sites with one mean-value k-point. The search then went on from its low forms and hops in 300 sites with the Γ point. In all it took 109 relaxations and 94 bands in r²SCAN. r²SCAN's barrier is from single points on the deciding structures, at 520 eV with one mean-value k-point. Those runs were made earlier, and aren't among the times below.", "known_error": "It missed 10 loosely measured barriers of interstitials, most in nitrides, by 0.43 eV on average (at worst 1.15 too low).", "barrier_eV": 1.39}, {"method": "HSE06", "program": "dft", "how": "r²SCAN's value, plus the change from r²SCAN to HSE06 in self-consistent single points, in 96 sites at 520 eV with one mean-value k-point.", "known_error": "With its own structures it did about as well as r²SCAN on those.", "barrier_eV": 1.45}, {"method": "RPA+ on r²SCAN's orbitals", "program": "dft", "how": "r²SCAN's value, plus the change from r²SCAN to exact exchange with random-phase correlation and a local short-range correction, evaluated once on r²SCAN's orbitals. That is for the whole cell of 96 sites at 500 eV, without the cores' correlation, at the one k-point (½, ½, 0).", "known_error": "It wasn't checked on this sort of defect, and was no nearer than r²SCAN to other guests' measured barriers. Another k-point moved its change by up to 0.24 eV in a test with a small gap, and by 0.03 or less in four others.", "barrier_eV": 1.55, "each_run_with_its_scf": ["8.3 minutes on 32 vCPUs, with 18 GiB", "7.8 minutes on 32 vCPUs, with 18 GiB"]}, {"method": "RPA+ on HSE06's orbitals", "program": "dft", "how": "HSE06's value, plus the change from HSE06 to exact exchange with random-phase correlation and a local short-range correction, evaluated once on HSE06's orbitals. That is for the whole cell of 96 sites at 500 eV, without the cores' correlation, at the one k-point (½, ½, 0).", "known_error": "It wasn't checked on this sort of defect, and was no nearer than r²SCAN to other guests' measured barriers. Other k-points moved its change by up to 0.05 eV in five hops in Si and Ge.", "barrier_eV": 1.55, "each_run_with_its_scf": ["9.5 minutes on 32 vCPUs, with 25 GiB", "9.6 minutes on 32 vCPUs, with 25 GiB"]}, {"method": "CCSD(T) embedded in RPA+", "program": "dft", "how": "The value in RPA+ on HSE06's orbitals, plus the change when coupled cluster with singles, doubles and perturbative triples replaces it for 82 electrons on and around 1 Ga, 2 Al and 9 N, in the same cell and at the same k-point. It keeps about 8 to 11 virtual natural orbitals for each occupied one, with an MP2 correction for more. The rest of the crystal stays in RPA+.", "known_error": "It wasn't checked on this sort of defect, and was no nearer than r²SCAN to other guests' measured barriers. A larger region or more virtual orbitals moved it by up to 0.03 eV in five simple closed-shell hops.", "barrier_eV": 1.58, "each_run_with_its_scf_and_rpa": ["38.5 minutes on 60 vCPUs, with 52 GiB", "43.3 minutes on 60 vCPUs, with 51 GiB"]}], "warnings_in_those_runs": {"correlation_precision": "With these settings, the correlated method runs partly below double precision."}, "structures": {"about": "r²SCAN's places in the smaller cell, in Å, of the atoms near the change, at the minimum and then at the saddle, where like atoms are paired by nearness. The saddle needn't lie beside the minimum, so the arrows needn't show a single hop, and an atom's periodic image may be nearer to the guest than the place that is shown. A star marks CCSD(T)'s region.", "unit_cell_ang": [[3.107, 0.0, 0.0], [-1.553, 2.69, 0.0], [0.0, 0.0, 4.978]], "supercell_ang": [[0.0, 0.0, 9.957], [0.0, 10.762, 0.0], [-9.32, 5.381, 0.0]], "atoms": ["Ga* 0.00 0.00 0.00 → -0.46 -0.37 0.58", "Al* 0.00 3.83 -3.43 → 0.02 3.71 -2.57", "Al* 0.00 2.16 -1.64 → -0.07 0.77 -1.41", "N* -1.49 1.10 -0.77 → -1.53 0.93 -0.42", "N* 0.00 5.60 -3.26 → 0.01 5.48 -3.15", "N* 1.49 1.10 -0.77 → 1.60 1.05 -0.83", "N* 0.00 0.09 1.91 → -0.03 0.05 2.28", "N* 0.00 0.12 -3.12 → 0.02 0.15 -3.12", "N* 0.00 3.58 -0.50 → -0.01 3.61 -0.66", "N* -1.47 2.72 -3.11 → -1.53 2.82 -3.18", "N* 1.47 2.72 -3.11 → 1.58 2.84 -3.19", "N* 0.00 -1.76 -0.69 → -0.03 -1.71 -0.67", "N 0.00 3.70 -5.45 → 0.03 3.71 -5.65", "Al 1.70 0.84 -2.72 → 1.83 1.08 -2.79", "Al -1.70 0.84 -2.72 → -1.68 1.02 -3.39", "Al 1.65 2.85 0.11 → 1.58 2.80 -0.07", "Al -1.65 2.85 0.11 → -1.58 2.80 0.03", "Al 0.00 5.66 -5.17 → 0.01 5.50 -5.05", "Al 0.00 -1.74 2.44 → 0.03 -1.85 2.63", "Al 1.63 2.72 -5.11 → 1.58 2.84 -5.08", "Al -1.63 2.72 -5.11 → -1.55 2.94 -5.09", "Al -1.56 -2.63 -0.08 → -1.61 -2.70 -0.10", "N -1.55 -2.60 1.81 → -1.52 -2.57 1.82", "Al -1.57 0.96 2.46 → -1.64 1.04 2.61", "Al 0.00 -1.73 -2.58 → 0.00 -1.76 -2.60", "Al -3.10 0.10 -0.10 → -3.18 0.07 -0.04", "N -3.09 0.10 1.80 → -3.10 0.09 1.89", "Al 0.00 5.44 -0.07 → 0.00 5.44 -0.07", "Al 1.56 -2.63 -0.08 → 1.56 -2.62 -0.06", "Al -1.56 6.38 -2.56 → -1.54 6.34 -2.56", "Al 1.56 6.38 -2.56 → 1.56 6.36 -2.54", "Al 1.57 0.96 2.46 → 1.60 1.01 2.48", "Al 3.10 0.10 -0.10 → 3.09 0.08 -0.10", "Al -3.09 3.66 -2.53 → -3.10 3.67 -2.54", "Al 3.09 3.66 -2.53 → 3.14 3.71 -2.56", "N -3.09 -1.69 -0.67 → -3.11 -1.71 -0.64", "N 1.55 -2.60 1.81 → 1.53 -2.60 1.84"]}, "run_times": ["r²SCAN single point, in the DFT code, 2 runs (97 atoms): 7 to 8 s each on 16 vCPUs (AMD EPYC).", "HSE06 single point, in the DFT code, 2 runs (97 atoms): 28 to 30 s each on 16 vCPUs (AMD EPYC).", "RPA+ single point on r²SCAN's orbitals, in the DFT code, 2 runs (97 atoms): 467 to 500 s each on 32 vCPUs (AMD EPYC).", "RPA+ single point on HSE06's orbitals, in the DFT code, 2 runs (97 atoms): 572 to 576 s each on 32 vCPUs (AMD EPYC).", "CCSD(T) within RPA+ single point on HSE06's orbitals, in the DFT code, 2 runs (97 atoms): 2,313 to 2,601 s each on 60 vCPUs (AMD EPYC)."]}